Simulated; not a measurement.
{"formula": "CuNi3O6", "space_group": "Cmmm", "property": "magnetic ground state among collinear orders", "method": {"name": "r²SCAN+U (U = 3 eV on Cu and 2.4 eV on Ni)", "program": "dft", "known_error": "On oxides and halides with a U in our tests, it told rightly whether a magnet has a net moment or is an antiferromagnet in 158 of 184, missed measured ordered moments by 0.3 μB on average, and gave an order to 10 of 11 that really have none. Its competing phases and elements may have used one too. Put on one zero, their energies agreed within 0.13 meV per atom in nine of ten, but about one magnetic run in fifty ended in another state."}, "notes": ["The moments are spins alone, and a site's is that within a sphere whose radius is about 0.4 of its atom's shortest bond.", "A label such as Ni1 counts that element's sites, in the structure's order.", "Moments that are too large can reverse the polarisation's sign, as they do in iron."], "caution": "Some of these results are doubtful; see the notes after them.", "structure": {"cell": {"a": 6.881, "b": 9.386, "c": 2.846}, "sites": [["Cu", "2a", 0, 0, 0], ["Ni", "2b", 0.5, 0, 0], ["Ni", "4f", 0.25, 0.25, 0.5], ["O", "4j", 0, 0.1522, 0.5], ["O", "8p", 0.1929, 0.3711, 0]], "relaxed_in": "r²SCAN+U (U = 3 eV on Cu and 2.4 eV on Ni)", "starting_structure": "a calculated one from the Open Quantum Materials Database"}, "values": {"magnetic_order": "ferrimagnetic", "kind_of_order_is_decided_in_this_method": true, "net_moment_μB_per_formula_unit": 0.99, "magnetisation_T": 0.13, "site_moments_μB": {"Cu": 0.73, "Ni1": 0.31, "Ni2": -0.6, "O1": 0.27, "O2": 0.15}, "spin_polarisation_at_fermi_level_percent": -65, "list_of_orders": [{"order": "the ground state's order (spins opposed in none of the Cu–Cu pairs at 2.84 Å, all of the Cu–Ni2 pairs at 3.23 Å, all of the Ni1–Ni2 pairs at 3.23 Å and none of the Cu–Cu pairs at 5.80 Å)", "energy_meV_per_magnetic_atom": -18.5}, {"order": "spins opposed in none of the Cu–Cu pairs at 2.84 Å, all of the Cu–Ni2 pairs at 3.23 Å, none of the Ni1–Ni2 pairs at 3.23 Å and none of the Cu–Cu pairs at 5.80 Å", "energy_meV_per_magnetic_atom": -6.4}, {"order": "spins opposed in all of the Cu–Cu pairs at 2.84 Å and all at 5.80 Å (no moment on Ni)", "energy_meV_per_magnetic_atom": -4.1}, {"order": "parallel spins (0.3 μB on Ni)", "energy_meV_per_magnetic_atom": 0}]}, "ground_state": {"method": "r²SCAN+U", "program": "dft", "energy_above_hull_meV_per_atom": 144}, "notes_on_the_results": {"notes": ["By their coarse meshes of k-points, the list's energies can be several meV off.", "The polarisation is averaged over about 0.1 eV, and is negative since it favours the minority spin.", "Spins are parallel out to 2.85 Å, and opposed in all of the Cu–Ni2 pairs at 3.24 Å and in none of the Ni2–Ni2 pairs at 3.44 Å. That leaves out the Ni atoms with smaller moments.", "This is the lowest state found from 24 collinear starts. The list's distances and energies, per magnetic atom, are from rougher runs with fewer k-points, on the structure relaxed from parallel spins. With the two compared states relaxed and with the full k-points, this state lies 20 meV per magnetic atom below parallel spins. The list leaves out further states, from −1.0 up. The atoms that count as magnetic here are all of the Cu and 2/3 of the Ni.", "The electrons with a U may settle in several states, and this is the lowest that a search found in this cell.", "The majority spin has a gap of 1.06 eV, with the Fermi level within 0.05 eV of its lower edge.", "The crystal comes out as a metal with its U, which suits insulators: a U favours moments, and an order of charges or orbitals that would open a gap can be missed."]}}